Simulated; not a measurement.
{"series": "Br on C's site in different crystals", "what_changes": "the host, in order of its band gap", "about": "These values are gathered from the members' own records, and the series may have further members that aren't given here. A pair of members is compared in the methods that have both. The methods disagree on it if two put it in opposite orders, each by more than any stated margin, and it's otherwise too close to tell if one is within that margin. Signs are counted likewise. A percentage is null where the mean size is within the margin. Agreement between methods doesn't show that they're right.", "quantities": [{"quantity": "the donor level, at which it stops being positive, in eV below the conduction-band bottom", "methods_and_checks": ["Each member is one guest atom in a supercell at one k-point, corrected for the cell's size, and usually by a larger cell in r²SCAN, which in narrow gaps has four. With VASP its structures were searched for in PBEsol and relaxed in r²SCAN, with rVV10 where that is named. The hybrids HSE06 and DD-RSH-CAM, in our DFT code, start mainly from those and from each other's, and r²SCAN's levels are set against HSE06's band edges, so the three aren't independent. Spin–orbit coupling is left out. Where an element has several sites, members may be on different ones. A value that isn't settled is left out, and the members' own records have further doubts. On 104 measured levels r²SCAN was 14% of the gap off on average, which passed our mark. It missed on 3d metals on a site and in Ge. On 105 measured levels HSE06 was 13% of the gap off on average, which passed our mark. It missed on 3d metals on a site, on interstitials and in Ge. On 98 measured levels DD-RSH-CAM was 16% of the gap off on average, which passed our mark. It missed on 3d metals on a site, on interstitials, in Ge, on single acceptors, on interstitial hydrogen and on 3d metals. The tests of the method as it's run here weren't blind: the calculation, and our rules for which values count, were refined after results on those cases had been seen, though nothing was fitted to them. In earlier blind tests against measurement, all three passed our mark on hydrogen and missed it on single donors, and r²SCAN passed it on 3d metals and missed it on single acceptors. A level in the gap is never negative, so the tally of signs says nothing here."], "members": [{"member": "SiC (F-43m)", "note": "A hydrogen-like model gives it in each method.", "r²SCAN": 0.04, "HSE06": 0.04, "DD-RSH-CAM": 0.04}, {"member": "C (Fd-3m)", "r²SCAN": 2.25, "HSE06": 2.27, "DD-RSH-CAM": 2.36}], "agreement": {"margin": 0.05, "all methods": {"on_each_member's_sign": {"agree": 1, "disagree": 0, "too_close_to_tell": 1}, "on_each_pair's_order": {"agree": 1, "disagree": 0}}, "HSE06 against r²SCAN": {"on_each_member's_sign": {"agree": 1, "disagree": 0, "too_close_to_tell": 1}, "on_each_pair's_order": {"agree": 1, "disagree": 0}, "mean_difference": 0.01, "mean_absolute_difference_as_percent_of_the_mean_size": 0.9, "mean_absolute_difference_in_changes_between_members_as_percent_of_their_mean_size": 0.9}, "DD-RSH-CAM against r²SCAN": {"on_each_member's_sign": {"agree": 1, "disagree": 0, "too_close_to_tell": 1}, "on_each_pair's_order": {"agree": 1, "disagree": 0}, "mean_difference": 0.055, "mean_absolute_difference_as_percent_of_the_mean_size": 4.8, "mean_absolute_difference_in_changes_between_members_as_percent_of_their_mean_size": 5.0}}}, {"quantity": "the acceptor level, at which it turns negative, in eV above the valence-band top", "methods_and_checks": ["Each member is one guest atom in a supercell at one k-point, corrected for the cell's size, and usually by a larger cell in r²SCAN, which in narrow gaps has four. With VASP its structures were searched for in PBEsol and relaxed in r²SCAN, with rVV10 where that is named. The hybrids HSE06 and DD-RSH-CAM, in our DFT code, start mainly from those and from each other's, and r²SCAN's levels are set against HSE06's band edges, so the three aren't independent. Spin–orbit coupling is left out. Where an element has several sites, members may be on different ones. A value that isn't settled is left out, and the members' own records have further doubts. On 104 measured levels r²SCAN was 14% of the gap off on average, which passed our mark. It missed on 3d metals on a site and in Ge. On 105 measured levels HSE06 was 13% of the gap off on average, which passed our mark. It missed on 3d metals on a site, on interstitials and in Ge. On 98 measured levels DD-RSH-CAM was 16% of the gap off on average, which passed our mark. It missed on 3d metals on a site, on interstitials, in Ge, on single acceptors, on interstitial hydrogen and on 3d metals. The tests of the method as it's run here weren't blind: the calculation, and our rules for which values count, were refined after results on those cases had been seen, though nothing was fitted to them. In earlier blind tests against measurement, all three passed our mark on hydrogen and missed it on single donors, and r²SCAN passed it on 3d metals and missed it on single acceptors. A level in the gap is never negative, so the tally of signs says nothing here."], "members": [{"member": "SiC (F-43m)", "note": "None is counted, though there may be one, in each method."}, {"member": "SiC (P6_3mc)", "note": "It isn't settled in r²SCAN.", "HSE06": 2.75, "DD-RSH-CAM": 2.9}, {"member": "C (Fd-3m)", "r²SCAN": 4.11, "HSE06": 4.16, "DD-RSH-CAM": 4.33}], "agreement": {"margin": 0.05, "all methods": {"on_each_member's_sign": {"agree": 2, "disagree": 0}, "on_each_pair's_order": {"agree": 1, "disagree": 0}}, "DD-RSH-CAM against HSE06": {"on_each_member's_sign": {"agree": 2, "disagree": 0}, "on_each_pair's_order": {"agree": 1, "disagree": 0}, "mean_difference": 0.16, "mean_absolute_difference_as_percent_of_the_mean_size": 4.6, "mean_absolute_difference_in_changes_between_members_as_percent_of_their_mean_size": 1.4}}}, {"quantity": "formation energy from the elements at 0 K, with the Fermi level in mid-gap, in eV", "methods_and_checks": ["The guest comes from its element at 0 K, and any atom that it replaces returns to its own, so no compound limits their chemical potentials. The Fermi level is in the middle of HSE06's gap, and each method has its own lowest charge there. The elements have r²SCAN's structures and magnetic orders in each method, but for weak moments and moves worth under 0.05 eV, and any change that r²SCAN found in a larger supercell is added in each. Unless it's noted otherwise, the r²SCAN and rev-vdW-DF2 values are VASP's, shifted by our DFT code's difference from it on single points in r²SCAN. The HSE06 value comes from the same code and supercells as its levels, with no dispersion forces. The rev-vdW-DF2 value comes from single points in VASP on r²SCAN's structures and spins, at each charge within 0.5 eV of the lowest in r²SCAN. HSE06's and rev-vdW-DF2's formation energies haven't been checked against measurements."], "members": [{"member": "SiC (F-43m)", "r²SCAN": 4.92, "HSE06": 4.92, "rev-vdW-DF2": 4.95}, {"member": "SiC (P6_3mc)", "r²SCAN": 6.42, "rev-vdW-DF2": 6.45}, {"member": "C (Fd-3m)", "r²SCAN": 18.4, "HSE06": 18.33, "rev-vdW-DF2": 17.91}], "agreement": {"margin": 0.1, "all methods": {"on_each_member's_sign": {"agree": 3, "disagree": 0}, "on_each_pair's_order": {"agree": 3, "disagree": 0}}, "rev-vdW-DF2 against r²SCAN": {"on_each_member's_sign": {"agree": 3, "disagree": 0}, "on_each_pair's_order": {"agree": 3, "disagree": 0}, "mean_difference": -0.143, "mean_absolute_difference_as_percent_of_the_mean_size": 1.8, "mean_absolute_difference_in_changes_between_members_as_percent_of_their_mean_size": 3.9}, "HSE06 against r²SCAN": {"on_each_member's_sign": {"agree": 2, "disagree": 0}, "on_each_pair's_order": {"agree": 1, "disagree": 0}, "mean_difference": -0.035, "mean_absolute_difference_as_percent_of_the_mean_size": 0.3, "mean_absolute_difference_in_changes_between_members_as_percent_of_their_mean_size": 0.5}}}]}